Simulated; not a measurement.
{"formula": "Na4LiCl5", "space_group": "C2/m", "property": "effective masses", "method": {"name": "r²SCAN without spin–orbit coupling or phonons, as the bare bands' conductivity masses, averaged over each edge's carriers at 300 K", "program": "The DFT code and BoltzTraP2 26.3.1", "known_error": "We have no test on bands as narrow as its holes', whose masses depend strongly on the functional, and whose real carriers often hop as small polarons, while in our tests the electrons' masses of 12 semiconductors were 8% off HSE06's."}, "notes": ["A carrier's mass is the harmonic mean over directions.", "The distance to the next band is the least at one k-point, among the states within 0.1 eV of the edge.", "The remaining notes are on the crystal's structure and ground state.", "The gap of a halide in r²SCAN is typically 25 to 35% too narrow, by our tests."], "structure": {"cell": {"a": 12.95, "b": 3.893, "c": 9.571, "beta": 119.52}, "sites": [["Na", "4i", 0.1981, 0, 0.8042], ["Na", "4i", 0.3978, 0, 0.6003], ["Li", "2a", 0, 0, 0], ["Cl", "2c", 0, 0, 0.5], ["Cl", "4i", 0.1961, 0, 0.2902], ["Cl", "4i", 0.4069, 0, 0.0935]], "relaxed_in": "r²SCAN", "starting_structure": "a calculated one from the Alexandria database"}, "values": {"electron_mass_mₑ": 0.42, "electron_masses_by_direction_mₑ": {"along b": 0.43, "across that direction": 0.42}, "electron_density_of_states_mass_mₑ": 0.42, "effective_density_of_conduction_states_at_300_K_per_cm3": 6.8e+18, "conduction_bottom_at": "Γ", "distance_to_the_next_conduction_band_eV": 2.03, "hole_mass_mₑ": 3.1, "hole_masses_by_direction_mₑ": {"along b": 2.9, "at 15° from c": 3.1, "at 15° from the normal to the bc plane": 3.2}, "hole_density_of_states_mass_mₑ": 7.2, "effective_density_of_valence_states_at_300_K_per_cm3": 4.8e+20, "valence_top_at": "Γ", "distance_to_the_next_valence_band_eV": 0.0}, "ground_state": {"method": "r²SCAN", "program": "dft", "energy_above_hull_meV_per_atom": 11, "magnetic_order": "none"}, "notes_on_the_results": {"notes": ["Three bands meet at the valence top, to within 5 meV."]}, "run_times": {"this_property": ["r²SCAN single point with band energies (10 atoms, 48 k-points, bands at 85 k-points): 14 s on 4 vCPUs (Intel Xeon).", "r²SCAN single point with band energies, 4 runs (10 atoms, 48 k-points): from 6 s (bands at 320 k-points) to 12 s (bands at 261 k-points) on 16 vCPUs (Intel Xeon), summing to 37 s.", "BoltzTraP2, band interpolation and Boltzmann transport (10 atoms, 9 bands, 601 irreducible k-points): 9 s on 4 vCPUs (Intel Xeon).", "Together these used 11 vCPU-minutes."]}}